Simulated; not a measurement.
{"subject": "A step of wet etching: the Si–Si bond of Si(OH)₃–SiH₃, attacked in water by H₂O₂, as an oxidant, with 6 further water molecules", "context": "The cluster is a free molecule that stands for one site of silicon, with no lattice to hold it. The etchant is met in peroxide baths. Clusters and etchants are crossed systematically, so this needn't be a workable etch, and one step's rate isn't a film's etch rate.", "cluster_smiles": "O[Si:1](O)(O)[SiH3:2]", "etchant_smiles": "[OH:3][OH:4]", "numbered_atoms": "1 is the centre, 2 leaves it, and 3 or an atom like it attacks, and parts from 4. Protons on N, O, S and halogens are free to move, so the names are of the starting forms.", "total_charge": 0, "method": {"search": "A learned potential (OrbMol-v2), with a correction for the solvent that we fitted to DFT, searched at random for the complexes, intermediates and saddles, with protons passing directly or by way of the other molecules. It kept only paths on which the named etchant breaks the named bond, though a water may bind the centre too, and which leave the cluster's other bonds whole. So an attack by another of the molecules, on another bond or on a capping group may be faster. Most of that search ran on a quicker network that we taught to copy the potential, which then refined the lowest. All structures are closed shells, so no path by way of radicals, or of the solid's own electrons and holes, was searched.", "structures_and_vibrations": "B3LYP-D4 in PySCF, in a C-PCM continuum of water with SMD's radii (but at least 2 Å for metals), then converged the lowest candidates, followed each saddle downhill to both its ends by relaxations in short steps, and gave the vibrations, by differences of its forces. Its basis is def2-SVP on H to F, and def2-TZVP on heavier atoms without the main groups' f functions, with diffuse functions on N, chalcogens and halogens. Every structure, vibration and energy here is from DFT or beyond. ", "energies": "Final energies are single points by PySCF, in the def2-TZVPD basis with density fitting, in SMD's continuum of water at 25 °C, with SMD18's radii for Br and I and at least 2 Å for each metal. Elements past Kr have def2's scalar-relativistic core potentials, and there is no other relativity, no spin–orbit coupling and no counterpoise correction. The second continuum is C-PCM, with 1.2 times the van der Waals radii (1.32 Å for H, and at least 2.4 Å for metals) and no surface tensions. The values in a vacuum are on the same structures. There most ions with two or more negative charges don't bind their last electrons, which only the basis holds in. CCSD(T) is a composite estimate of its basis limit in a vacuum, with ωB97M-V's solvation energy added: Hartree–Fock in quadruple zeta, MP2's correlation extrapolated from triple and quadruple zeta (both by PySCF), and Psi4's DLPNO-CCSD(T) less its local MP2 in triple zeta, with its normal cut-offs, but for a tight one on pairs and looser ones on triples. The bases are jun-cc-pV(n+d)Z for H, B to F and Al to Cl, cc-pwCVnZ for the d block, and aug-cc-pwCVnZ less its highest diffuse shell for the heavier p block, with core potentials from Cu on. The d block's outer cores and the heavier p block's d shells are correlated, and other cores are frozen. On 14 small reactions of ours, the local approximation was 0.014 eV (0.6% of their mean size) from canonical CCSD(T) on average, and at most 0.04 eV (3%), and bound every complex a little too weakly.", "charges_and_bond_orders": "Charges, Wiberg's bond orders (both in intrinsic atomic orbitals) and frontier levels are ωB97M-V's in SMD. Atoms are numbered by their lines in that point's own structure, and angles are in degrees.", "free_energies": "A free energy adds to each method's energy the zero-point and thermal terms of a rigid rotor and harmonic oscillator, with Grimme's free-rotor entropy for soft modes, at 1 mol/L. Each state is the lowest arrangement that was found for it, with no symmetry number or entropy of conformers, so values are for one bond. Changes of conformer and of hydrogen bonds, the moves of protons away from an intermediate's centre or within the reactants' and products' complexes, and a metal's uptake of water are all taken to be fast.", "barriers_and_rates": "The barrier is the largest rise in free energy along the path, from the separate reactants, their complex, or any intermediate that is reached before that rise's top. B3LYP-D4, with estimated thermal terms, judges which minima off the path are so reached. But where such a minimum seemed deep enough to raise the barrier, and its way in lay within about 30 kJ/mol of that top, ωB97M-V at 25 °C settles it for all methods. Every method's barrier is along the path that is lowest by ωB97M-V, which needn't be its own lowest. Rates are Eyring's, with no tunnelling or recrossing. The continuum is that of pure water at 25 °C at every temperature, which is a rough stand-in for a hot or concentrated bath, and its own entropy is counted in the energy. Bringing molecules together costs a gas's entropy here, so a barrier from the separate reactants probably grows too fast with temperature, by roughly 15 kJ/mol in 100 K, and these rates give no reliable activation energy."}, "known_errors": "These calculations missed their check against measurements, in every method. On 31 measured rates of molecules in water, ωB97M-V's barriers are 13 kJ/mol (17%) off on average, which is over a hundredfold in rate. It orders 49 of 53 clearly different pairs of molecules' rates rightly, but its differences are about as far off as the measured ones are large. Against 19 etch rates of Si, Ge and their compounds, each taken as one site's barrier, it's 27 kJ/mol (30%) off, and orders only 16 of 21 clear pairs rightly, so it doesn't predict selectivities. Its 22 activation energies are 30 kJ/mol (51%) too low on average. No molecule tested an oxidation, fluoride's attack on Si, or any bond of Si or Ge but Si–O, and nothing tested HfO₂, ZrO₂, a low-k film or any III–V compound but AlN. For Si–Si and Si–H bonds, ωB97M-V's barriers are 4 kJ/mol (5%) off on average against five etch rates of silicon, in baths with no oxidant. In our oxidations by peroxides, ωB97M-V is on average 14 kJ/mol (about 12% of the barrier) above CCSD(T) at 100 highest saddles whose O–O is over 1.7 Å, by up to 49, but on average level with it at 292 shorter ones. So a barrier with a long O–O is probably too high, and its choice between two mechanisms with unlike O–O lengths is unreliable. The products' complex is the lowest oxidised form that was found, which may lie further steps beyond the last saddle. In our own tests, three new searches in place of the one, with an earlier and less thorough way of following them up, moved 102 barriers by 4 kJ/mol (6%) on average, 13 of them by over 10, and by at most 26. Converging and vibrating the structures again in a triple-zeta basis on every atom moved 21 smaller cases' barriers by 1.2 kJ/mol (1.4%) on average, and by at most 4. The forces leave out the grid's response. Adding it, on a finer grid, moved 34 structures' free energies by 0.3 kJ/mol on average (0.4% of a typical barrier), and by at most 3.", "separate_reactants": {"about": "The zero of every level is the cluster alone at 1 mol/L, and the etchant together with its waters at 1 mol/L, each in the continuum.", "cluster": {"centre": "Si2", "centre's_charge": 1.56, "centre's_neighbours": [{"atoms": "Si2–Si5", "group": "SiH₃, which leaves", "length_ang": 2.341, "bond_order": 0.9, "charge": 0.3}, {"atoms": "Si2–O1", "group": "OH", "length_ang": 1.649, "bond_order": 0.74, "charge": -0.91, "hydrogen_bonds_accepted": 0, "angle_from_the_leaving_atom": 114}, {"atoms": "Si2–O3", "group": "OH", "length_ang": 1.648, "bond_order": 0.76, "charge": -0.91, "hydrogen_bonds_accepted": 0, "angle_from_the_leaving_atom": 105}, {"atoms": "Si2–O4", "group": "OH", "length_ang": 1.649, "bond_order": 0.74, "charge": -0.91, "hydrogen_bonds_accepted": 0, "angle_from_the_leaving_atom": 114}], "highest_filled_eV": -10.131, "lowest_empty_eV": 0.69}, "etchant_with_its_waters": {"molecules": "H₂O₂ + 6 H₂O", "highest_filled_eV": -10.468}}, "mechanism": "oxidation in several steps", "lowest_path_found": [{"point": "the reactants' complex", "molecules": "Si₂H₆O₃ + H₂O₂ + 6 H₂O", "free_energy_at_25_C_kJ_per_mol": {"ωB97M-V": 14.5, "PBE0-D3(BJ)": 8.2, "r²SCAN-D4": 8.1, "LC-ωPBE-D3(BJ)": 15.1, "ωB97M-V in C-PCM": 13.5}, "energy_without_thermal_terms_by_ωB97M-V_kJ_per_mol": -48.6, "centre": "Si2", "centre's_charge": 1.52, "centre's_neighbours": [{"atoms": "Si2–Si5", "group": "SiH₃, which leaves", "length_ang": 2.341, "bond_order": 0.91, "charge": 0.31}, {"atoms": "Si2–O1", "group": "OH", "length_ang": 1.652, "bond_order": 0.74, "charge": -0.91, "hydrogen_bonds_accepted": 1, "angle_from_the_leaving_atom": 107}, {"atoms": "Si2–O3", "group": "OH", "length_ang": 1.659, "bond_order": 0.71, "charge": -0.91, "hydrogen_bonds_accepted": 1, "angle_from_the_leaving_atom": 112}, {"atoms": "Si2–O4", "group": "OH", "length_ang": 1.629, "bond_order": 0.81, "charge": -0.93, "hydrogen_bonds_accepted": 0, "angle_from_the_leaving_atom": 108}]}, {"point": "saddle 1", "what": "Between the two ends of its descents, Si2–O6 forms and H23 moves from O6 to O8.", "unstable_mode_per_cm": "171i", "that_mode_mostly_changes": ["O6–H23", "Si2–O6", "O8–H23"], "free_energy_at_25_C_kJ_per_mol": {"ωB97M-V": 66.7, "PBE0-D3(BJ)": 65.7, "r²SCAN-D4": 54.6, "LC-ωPBE-D3(BJ)": 71.2, "ωB97M-V in C-PCM": 72.9}, "energy_without_thermal_terms_by_ωB97M-V_kJ_per_mol": 8.7, "note": "By ωB97M-V, with the thermal terms, it lies under a neighbouring minimum, and so is no barrier from that side.", "centre": "Si2", "centre's_charge": 1.51, "centre's_neighbours": [{"atoms": "Si2–Si5", "group": "SiH₃, which leaves", "length_ang": 2.359, "bond_order": 0.86, "charge": 0.28}, {"atoms": "Si2–O1", "group": "OH", "length_ang": 1.675, "bond_order": 0.71, "charge": -0.93, "hydrogen_bonds_accepted": 0, "angle_from_the_leaving_atom": 123}, {"atoms": "Si2–O3", "group": "OH", "length_ang": 1.712, "bond_order": 0.64, "charge": -0.95, "hydrogen_bonds_accepted": 0, "angle_from_the_leaving_atom": 92}, {"atoms": "Si2–O4", "group": "OH", "length_ang": 1.681, "bond_order": 0.68, "charge": -0.9, "hydrogen_bonds_accepted": 1, "angle_from_the_leaving_atom": 122}, {"atoms": "Si2–O6", "group": "O(O)", "length_ang": 2.065, "bond_order": 0.33, "charge": -0.5, "hydrogen_bonds_accepted": 1, "angle_from_the_leaving_atom": 80}], "other_changing_bonds": [{"atoms": "O6–H23", "length_ang": 1.345, "bond_order": 0.31}, {"atoms": "O8–H23", "length_ang": 1.106, "bond_order": 0.53}]}, {"point": "intermediate 1", "what": "an adduct", "molecules": "Si₂H₇O₅⁻ + H₃O⁺ + 5 H₂O", "free_energy_at_25_C_kJ_per_mol": {"ωB97M-V": 68.2, "PBE0-D3(BJ)": 65.6, "r²SCAN-D4": 51.4, "LC-ωPBE-D3(BJ)": 72.5, "ωB97M-V in C-PCM": 72.3}, "energy_without_thermal_terms_by_ωB97M-V_kJ_per_mol": -1.2, "centre": "Si2", "centre's_charge": 1.52, "centre's_neighbours": [{"atoms": "Si2–Si5", "group": "SiH₃, which leaves", "length_ang": 2.386, "bond_order": 0.82, "charge": 0.25}, {"atoms": "Si2–O1", "group": "OH", "length_ang": 1.754, "bond_order": 0.58, "charge": -0.9, "hydrogen_bonds_accepted": 1, "angle_from_the_leaving_atom": 90}, {"atoms": "Si2–O3", "group": "OH", "length_ang": 1.703, "bond_order": 0.66, "charge": -0.88, "hydrogen_bonds_accepted": 1, "angle_from_the_leaving_atom": 134}, {"atoms": "Si2–O4", "group": "OH", "length_ang": 1.696, "bond_order": 0.66, "charge": -0.88, "hydrogen_bonds_accepted": 1, "angle_from_the_leaving_atom": 114}, {"atoms": "Si2–O6", "group": "O(O)", "length_ang": 1.829, "bond_order": 0.5, "charge": -0.55, "hydrogen_bonds_accepted": 1, "angle_from_the_leaving_atom": 80}]}, {"point": "saddle 2", "what": "Between the two ends of its descents, Si5–O6 forms, Si2–Si5 breaks, O6–O7 breaks, H15 moves from O3 to O9 and H25 moves from O9 to O7.", "unstable_mode_per_cm": "452i", "that_mode_mostly_changes": ["O6–O7", "Si5–O6"], "free_energy_at_25_C_kJ_per_mol": {"ωB97M-V": 94.5, "PBE0-D3(BJ)": 80.5, "r²SCAN-D4": 47.5, "LC-ωPBE-D3(BJ)": 115.2, "ωB97M-V in C-PCM": 99.1}, "energy_without_thermal_terms_by_ωB97M-V_kJ_per_mol": 30.3, "centre": "Si2", "centre's_charge": 1.62, "centre's_neighbours": [{"atoms": "Si2–Si5", "group": "SiH₃(O), which leaves", "length_ang": 2.465, "bond_order": 0.64, "charge": 0.3}, {"atoms": "Si2–O1", "group": "OH", "length_ang": 1.726, "bond_order": 0.59, "charge": -0.9, "hydrogen_bonds_accepted": 1, "angle_from_the_leaving_atom": 90}, {"atoms": "Si2–O3", "group": "OH", "length_ang": 1.685, "bond_order": 0.66, "charge": -0.89, "hydrogen_bonds_accepted": 1, "angle_from_the_leaving_atom": 119}, {"atoms": "Si2–O4", "group": "OH", "length_ang": 1.685, "bond_order": 0.69, "charge": -0.93, "hydrogen_bonds_accepted": 0, "angle_from_the_leaving_atom": 129}, {"atoms": "Si2–O6", "group": "O(O)(Si)", "length_ang": 1.742, "bond_order": 0.6, "charge": -0.59, "hydrogen_bonds_accepted": 0, "angle_from_the_leaving_atom": 67}], "other_changing_bonds": [{"atoms": "Si5–O6", "length_ang": 2.394, "bond_order": 0.21}, {"atoms": "O6–O7", "length_ang": 1.645, "bond_order": 0.76}]}, {"point": "the products' complex", "molecules": "Si₂H₆O₄ + 7 H₂O", "free_energy_at_25_C_kJ_per_mol": {"ωB97M-V": -537.9, "PBE0-D3(BJ)": -518.5, "r²SCAN-D4": -534.1, "LC-ωPBE-D3(BJ)": -525.1, "ωB97M-V in C-PCM": -543.2}, "energy_without_thermal_terms_by_ωB97M-V_kJ_per_mol": -603.5, "centre": "Si2", "centre's_charge": 1.93, "centre's_neighbours": [{"atoms": "Si2–Si5", "group": "SiH₃(O), which leaves", "length_ang": 3.149, "bond_order": 0, "charge": 1.05}, {"atoms": "Si2–O1", "group": "OH", "length_ang": 1.64, "bond_order": 0.73, "charge": -0.91, "hydrogen_bonds_accepted": 1}, {"atoms": "Si2–O3", "group": "OH", "length_ang": 1.636, "bond_order": 0.74, "charge": -0.92, "hydrogen_bonds_accepted": 1}, {"atoms": "Si2–O4", "group": "OH", "length_ang": 1.623, "bond_order": 0.79, "charge": -0.94, "hydrogen_bonds_accepted": 0}, {"atoms": "Si2–O6", "group": "O(Si)", "length_ang": 1.627, "bond_order": 0.71, "charge": -1.02, "hydrogen_bonds_accepted": 0}]}], "barrier": {"at_25_C_kJ_per_mol": {"ωB97M-V": 94.5, "PBE0-D3(BJ)": 80.5, "r²SCAN-D4": 54.6, "LC-ωPBE-D3(BJ)": 115.2, "ωB97M-V in C-PCM": 99.1}, "range_over_the_methods_kJ_per_mol": 60.6, "that_range_as_percent_of_ωB97M-V's_barrier": 64, "by_ωB97M-V_it_runs": "from the separate reactants to saddle 2", "its_parts_by_ωB97M-V_kJ_per_mol": {"energy_in_a_vacuum": -6.5, "the_continuum": 36.8, "zero_point_energy": 5.4, "thermal_enthalpy": -4.5, "minus_T_times_entropy": 63.3}, "the_same_rise_by_the_structures'_B3LYP-D4_kJ_per_mol": 83.6}, "rates": [{"celsius": 25, "barrier_by_ωB97M-V_kJ_per_mol": 94.5, "log10_of_the_rate_per_second_with_1_mol_per_L_of_etchant": {"ωB97M-V": -3.8, "PBE0-D3(BJ)": -1.3, "r²SCAN-D4": 3.2, "LC-ωPBE-D3(BJ)": -7.4, "ωB97M-V in C-PCM": -4.6}, "log10_of_the_dilute_rate_constant_from_the_separate_reactants_by_ωB97M-V_L_per_mol_s": -3.8}, {"celsius": 80, "barrier_by_ωB97M-V_kJ_per_mol": 106.3, "log10_of_the_rate_per_second_with_1_mol_per_L_of_etchant": {"ωB97M-V": -2.9, "PBE0-D3(BJ)": -0.8, "r²SCAN-D4": 3.1, "LC-ωPBE-D3(BJ)": -5.9, "ωB97M-V in C-PCM": -3.5}}], "another_path": {"mechanism": "oxidation in several steps", "points": ["the reactants' complex", "saddle 1", "intermediate 1", {"point": "saddle 3", "what": "Between the two ends of its descents, H29 moves from O11 to O1.", "unstable_mode_per_cm": "396i", "that_mode_mostly_changes": ["O11–H29", "O1–H29"], "free_energy_at_25_C_kJ_per_mol": {"ωB97M-V": 70.2, "PBE0-D3(BJ)": 69.3, "r²SCAN-D4": 57.0, "LC-ωPBE-D3(BJ)": 72.6, "ωB97M-V in C-PCM": 72.2}, "energy_without_thermal_terms_by_ωB97M-V_kJ_per_mol": 18.1, "centre": "Si2", "centre's_charge": 1.52, "centre's_neighbours": [{"atoms": "Si2–Si5", "group": "SiH₃, which leaves", "length_ang": 2.372, "bond_order": 0.85, "charge": 0.27}, {"atoms": "Si2–O1", "group": "OH₂", "length_ang": 1.742, "bond_order": 0.56, "charge": -0.76, "hydrogen_bonds_accepted": 0, "angle_from_the_leaving_atom": 119}, {"atoms": "Si2–O3", "group": "OH", "length_ang": 1.684, "bond_order": 0.7, "charge": -0.91, "hydrogen_bonds_accepted": 0, "angle_from_the_leaving_atom": 128}, {"atoms": "Si2–O4", "group": "OH", "length_ang": 1.75, "bond_order": 0.59, "charge": -0.9, "hydrogen_bonds_accepted": 1, "angle_from_the_leaving_atom": 91}, {"atoms": "Si2–O7", "group": "O(O)", "length_ang": 1.801, "bond_order": 0.51, "charge": -0.55, "hydrogen_bonds_accepted": 1, "angle_from_the_leaving_atom": 83}], "other_changing_bonds": [{"atoms": "O1–H29", "length_ang": 1.152, "bond_order": 0.47}, {"atoms": "O11–H29", "length_ang": 1.272, "bond_order": 0.36}], "other_imaginary_modes_counted_as_real_per_cm": ["23i"]}, {"point": "intermediate 2", "what": "an adduct", "molecules": "Si₂H₈O₅ + 6 H₂O", "free_energy_at_25_C_kJ_per_mol": {"ωB97M-V": 54.3, "PBE0-D3(BJ)": 61.0, "r²SCAN-D4": 50.2, "LC-ωPBE-D3(BJ)": 61.6, "ωB97M-V in C-PCM": 62.1}, "energy_without_thermal_terms_by_ωB97M-V_kJ_per_mol": -6.3, "centre": "Si2", "centre's_charge": 1.47, "centre's_neighbours": [{"atoms": "Si2–Si5", "group": "SiH₃, which leaves", "length_ang": 2.35, "bond_order": 0.88, "charge": 0.32}, {"atoms": "Si2–O1", "group": "OH", "length_ang": 1.669, "bond_order": 0.72, "charge": -0.89, "hydrogen_bonds_accepted": 1, "angle_from_the_leaving_atom": 121}, {"atoms": "Si2–O3", "group": "OH₂", "length_ang": 1.979, "bond_order": 0.35, "charge": -0.72, "hydrogen_bonds_accepted": 0, "angle_from_the_leaving_atom": 88}, {"atoms": "Si2–O4", "group": "OH", "length_ang": 1.687, "bond_order": 0.68, "charge": -0.85, "hydrogen_bonds_accepted": 2, "angle_from_the_leaving_atom": 123}, {"atoms": "Si2–O6", "group": "O(O)", "length_ang": 1.772, "bond_order": 0.58, "charge": -0.57, "hydrogen_bonds_accepted": 0, "angle_from_the_leaving_atom": 88}], "imaginary_modes_counted_as_real_per_cm": ["16i"]}, {"point": "saddle 4", "what": "Between the two ends of its descents, Si5–O7 forms, Si2–Si5 breaks, O6–O7 breaks, H15 moves from O3 to O9 and H25 moves from O9 to O6.", "unstable_mode_per_cm": "377i", "that_mode_mostly_changes": ["O6–O7", "Si5–O7"], "free_energy_at_25_C_kJ_per_mol": {"ωB97M-V": 95.8, "PBE0-D3(BJ)": 87.8, "r²SCAN-D4": 52.9, "LC-ωPBE-D3(BJ)": 116.9, "ωB97M-V in C-PCM": 101.2}, "energy_without_thermal_terms_by_ωB97M-V_kJ_per_mol": 38.1, "centre": "Si2", "centre's_charge": 1.61, "centre's_neighbours": [{"atoms": "Si2–Si5", "group": "SiH₃, which leaves", "length_ang": 2.452, "bond_order": 0.66, "charge": 0.28}, {"atoms": "Si2–O1", "group": "OH", "length_ang": 1.666, "bond_order": 0.72, "charge": -0.91, "hydrogen_bonds_accepted": 0, "angle_from_the_leaving_atom": 92}, {"atoms": "Si2–O3", "group": "OH₂", "length_ang": 1.848, "bond_order": 0.44, "charge": -0.71, "hydrogen_bonds_accepted": 0, "angle_from_the_leaving_atom": 167}, {"atoms": "Si2–O4", "group": "OH", "length_ang": 1.653, "bond_order": 0.72, "charge": -0.95, "hydrogen_bonds_accepted": 0, "angle_from_the_leaving_atom": 99}, {"atoms": "Si2–O7", "group": "O(O)", "length_ang": 1.707, "bond_order": 0.66, "charge": -0.57, "hydrogen_bonds_accepted": 1, "angle_from_the_leaving_atom": 74}], "other_changing_bonds": [{"atoms": "Si5–O7", "length_ang": 2.567, "bond_order": 0.15}, {"atoms": "O6–O7", "length_ang": 1.616, "bond_order": 0.8}]}, "the products' complex"], "barrier_at_25_C_kJ_per_mol": {"ωB97M-V": 95.8, "PBE0-D3(BJ)": 87.8, "r²SCAN-D4": 57.0, "LC-ωPBE-D3(BJ)": 116.9, "ωB97M-V in C-PCM": 101.2}}, "net_reaction": {"about": "That bond's reaction with the neutral reagent, between separate molecules in the continuum with no explicit water, each at 1 mol/L but for water, which is pure. The path's own products may differ from these, as by taking up water. Against eight measured equilibria, ωB97M-V's net reactions are 28 kJ/mol (109%) too favourable for the four in which HF replaces a borate's OH, and 6 (47%) off on average for the rest.", "smiles": "OO + O[Si](O)(O)[SiH3] >> O + O[Si](O)(O)O[SiH3]", "free_energy_at_25_C_kJ_per_mol": {"ωB97M-V": -546.9, "PBE0-D3(BJ)": -521.1, "r²SCAN-D4": -536.5, "LC-ωPBE-D3(BJ)": -535.5, "CCSD(T)": -557.8, "ωB97M-V in C-PCM": -549.1}, "energy_without_thermal_terms_by_ωB97M-V_kJ_per_mol": -563.2}, "other_saddles_or_held_points": {"about": "These are the structures' own B3LYP-D4 energies, with no thermal terms, above the reactants' complex. None is on the paths above.", "list": [{"between": ["the reactants' complex", "intermediate 2"], "is_a_saddle": true, "energy_kJ_per_mol": 94.7, "changing_bonds_ang": ["O–H 1.55", "Si–O 1.84", "O–H 1.55", "O–H 1.03", "O–H 1.20", "O–H 1.22", "O–H 1.02"]}]}, "starts_in_the_search": 8173, "series": ["Si–SiH₃, with OH or SiH₃ on the centre, in which what changes is the number of SiH₃ groups on the centre", "Si–SiH₃, with H or OH on the centre, in which what changes is the number of OH groups on the centre", "Si–SiH₃, with OH or F on the centre, in which what changes is the number of F groups on the centre", "M(OH)₃–M′H₃, in which what changes is the elements M and M′", "Si(OH)₃ bound to a larger piece of Si or SiGe, in which what changes is the group that leaves", "Si(OH)₃ bound to a substituted Si, in which what changes is the group that leaves", "Si(OH)₃ bound to a dopant, in which what changes is the group that leaves", "Si(OH)₃–SiH₃ with each etchant"], "structures_ang": {"the separate cluster": ["O -1.732 -1.015 0.006", "Si -0.203 -0.495 -0.323", "O 0.936 -1.598 0.124", "O -0.298 -0.325 -1.960", "Si 0.374 1.481 0.791", "H -1.951 -1.254 0.920", "H 0.886 -2.505 -0.220", "H 0.492 -0.037 -2.441", "H 0.319 1.281 2.263", "H -0.574 2.564 0.421", "H 1.750 1.904 0.418"], "the reactants' complex": ["O -0.861 -0.256 -1.384", "Si 0.709 -0.763 -1.482", "O 1.294 -0.968 0.057", "O 1.693 0.287 -2.245", "Si 0.720 -2.773 -2.682", "O -1.146 0.042 2.805", "O -0.001 0.389 3.607", "O -0.522 -2.276 1.622", "O 0.534 3.256 0.517", "O 1.722 2.921 -1.894", "O -1.531 1.512 0.540", "O 1.808 1.137 1.802", "O -2.444 -2.322 -0.288", "H -1.109 0.430 -0.704", "H 0.723 -1.503 0.666", "H 1.674 1.274 -2.085", "H 0.043 -2.621 -3.998", "H 2.118 -3.221 -2.926", "H 0.019 -3.838 -1.916", "H -0.923 -0.868 2.459", "H 0.674 0.699 2.929", "H -0.367 -3.111 2.090", "H -1.278 -2.431 0.996", "H 0.355 4.111 0.936", "H -0.319 2.752 0.529", "H 1.200 3.363 -2.581", "H 1.265 3.134 -1.042", "H -1.412 1.022 1.394", "H -2.458 1.796 0.522", "H 1.453 1.951 1.379", "H 1.699 0.433 1.124", "H -2.030 -1.567 -0.762", "H -3.303 -1.990 0.015"], "saddle 1": ["O 3.225 0.301 -0.435", "Si 1.966 1.295 0.046", "O 2.937 2.603 0.569", "O 1.347 0.882 1.553", "Si 0.785 2.683 -1.452", "O 0.720 -0.099 -0.832", "O 1.133 -1.488 -0.692", "O -1.722 -0.151 -0.632", "O -0.053 -3.074 -2.590", "O -0.882 2.161 2.490", "O -2.161 -0.150 1.962", "O 0.134 -1.636 1.809", "O -2.530 -2.324 -1.802", "H 2.927 -0.590 -0.685", "H 3.650 2.368 1.183", "H 0.942 -0.008 1.645", "H -0.632 2.304 -1.699", "H 1.468 2.657 -2.779", "H 0.777 4.104 -1.006", "H -0.756 2.422 3.414", "H 0.784 -1.729 0.206", "H -1.968 -0.175 0.342", "H -0.620 -0.120 -0.714", "H 0.423 -2.485 -1.955", "H 0.211 -2.766 -3.471", "H -3.105 -2.135 -2.559", "H -0.007 1.802 2.198", "H -1.806 0.730 2.265", "H -2.070 -0.998 -1.076", "H -0.769 -1.288 1.992", "H 0.378 -2.196 2.560", "H -1.676 -2.654 -2.189", "H -3.049 -0.246 2.338"], "intermediate 1": ["O -0.053 0.389 2.199", "Si -0.613 -0.690 0.933", "O -1.669 0.502 0.330", "O -1.440 -1.782 1.931", "Si 1.637 -1.324 0.454", "O -0.892 -1.722 -0.551", "O -2.281 -1.821 -1.030", "O -0.027 -0.482 -2.816", "O -3.021 -3.669 0.837", "O 1.499 2.453 1.379", "O 0.829 1.884 -2.287", "O -0.599 2.853 -0.430", "O 2.974 1.996 -0.863", "H -0.763 0.876 2.649", "H -2.245 0.146 -0.369", "H -1.447 -1.554 2.872", "H 2.633 -0.655 1.338", "H 1.809 -2.790 0.677", "H 2.084 -1.065 -0.942", "H 0.997 1.676 1.749", "H -2.635 -2.561 -0.472", "H -0.819 -0.427 -3.373", "H -0.317 -0.955 -1.991", "H -2.434 -3.093 1.388", "H -2.550 -4.512 0.755", "H 2.543 2.123 0.021", "H 1.845 2.941 2.140", "H 0.190 2.303 -1.576", "H 0.497 0.931 -2.483", "H -1.078 2.036 -0.127", "H 0.106 2.964 0.246", "H 3.511 1.193 -0.782", "H 1.730 1.836 -1.806"], "saddle 2": ["O 0.250 0.379 2.489", "Si -0.689 -0.721 1.546", "O -1.489 0.431 0.613", "O -1.649 -1.199 2.845", "Si 1.380 -1.743 0.680", "O -0.979 -2.131 0.566", "O -2.539 -2.626 0.398", "O -0.245 -0.593 -2.800", "O -2.666 -0.838 -1.578", "O 1.844 2.243 1.360", "O 0.806 1.687 -2.239", "O -0.380 2.703 -0.251", "O 3.033 1.458 -0.961", "H -0.249 0.831 3.188", "H -1.971 0.082 -0.168", "H -2.273 -1.899 2.597", "H 1.689 -3.039 1.350", "H 1.475 -1.984 -0.788", "H 2.542 -0.853 0.995", "H 2.306 2.743 2.049", "H -2.364 -3.567 0.228", "H 0.304 -1.281 -2.390", "H -1.141 -0.703 -2.391", "H -3.531 -0.676 -1.983", "H -2.768 -1.628 -0.983", "H 2.699 1.701 -0.060", "H 1.318 1.540 1.829", "H 0.256 2.130 -1.465", "H 0.380 0.775 -2.448", "H -0.845 1.902 0.117", "H 0.397 2.801 0.343", "H 3.374 0.554 -0.873", "H 1.723 1.522 -1.816"], "the products' complex": ["O -0.727 0.015 1.076", "Si -0.716 1.493 0.364", "O 0.821 1.868 -0.057", "O -1.665 1.560 -0.951", "Si -1.902 2.932 2.901", "O -1.282 2.597 1.416", "O -0.846 -2.479 -1.964", "O 2.782 1.167 1.631", "O 1.772 0.462 -2.327", "O -2.356 -1.874 0.223", "O 1.738 -2.100 -1.169", "O 1.608 -1.310 1.435", "O -0.888 0.097 -3.043", "H -1.397 -0.670 0.775", "H 1.562 1.675 0.582", "H -1.414 1.009 -1.748", "H -3.019 3.892 2.740", "H -0.846 3.539 3.748", "H -2.398 1.691 3.544", "H -3.210 -1.533 -0.083", "H -0.969 -3.306 -2.453", "H 2.540 0.211 1.648", "H 3.656 1.203 1.213", "H 1.509 1.014 -1.560", "H 1.862 -0.442 -1.951", "H -0.988 -0.842 -2.769", "H -1.878 -2.153 -0.599", "H 2.425 -2.763 -1.334", "H 0.107 -2.457 -1.693", "H 0.716 -0.881 1.386", "H 1.558 -1.954 2.158", "H 0.082 0.256 -2.944", "H 1.761 -1.918 -0.196"], "saddle 3": ["O 0.551 0.242 -0.956", "Si 1.614 -0.314 0.307", "O 3.075 -0.886 -0.308", "O 2.186 1.304 0.650", "Si 0.779 -0.539 2.516", "O 1.163 -2.614 -1.183", "O 0.938 -1.972 0.114", "O -2.584 1.745 -2.114", "O -0.141 2.786 -1.310", "O -2.891 -1.883 0.320", "O -1.557 -0.704 -1.671", "O -0.954 -3.576 1.211", "O 0.369 3.218 1.305", "H 0.418 1.224 -1.097", "H 3.794 -0.242 -0.365", "H 2.648 1.760 -0.073", "H -0.712 -0.550 2.517", "H 1.200 0.579 3.404", "H 1.213 -1.802 3.174", "H 2.131 -2.520 -1.275", "H -2.243 -2.537 0.692", "H -1.759 2.229 -1.876", "H -2.767 1.988 -3.034", "H 0.387 3.356 -1.890", "H -0.012 3.132 -0.388", "H -2.057 -1.128 -0.914", "H -3.059 -1.259 1.042", "H -2.045 0.136 -1.893", "H -0.428 -0.278 -1.269", "H -0.943 -4.416 0.728", "H -0.214 -3.044 0.827", "H 0.812 4.022 1.615", "H 1.088 2.544 1.194"], "intermediate 2": ["O 0.106 1.309 0.603", "Si 1.029 0.516 -0.539", "O 0.711 -1.221 0.354", "O 0.159 -0.191 -1.799", "Si 3.333 0.188 -0.212", "O 1.443 1.975 -1.456", "O 0.445 2.433 -2.423", "O -0.149 -2.892 -2.414", "O -2.633 0.081 -1.308", "O -1.931 -1.640 0.684", "O -1.111 -0.011 2.707", "O 1.304 -1.278 2.937", "O -1.707 2.800 -0.722", "H -0.303 0.819 1.354", "H -0.251 -1.487 0.401", "H 0.138 0.394 -2.578", "H 4.074 1.473 -0.100", "H 3.882 -0.549 -1.384", "H 3.633 -0.616 1.003", "H -2.348 -1.058 -0.003", "H -0.312 2.743 -1.863", "H 0.144 -3.378 -1.629", "H -0.022 -1.947 -2.176", "H -1.714 -0.067 -1.615", "H -2.623 1.021 -1.042", "H -1.127 2.374 -0.044", "H 0.480 -0.775 3.126", "H -2.367 -2.503 0.622", "H -1.773 0.447 3.247", "H 1.039 -1.276 1.302", "H 2.030 -0.682 3.179", "H -1.975 3.653 -0.351", "H -1.601 -0.653 2.142"], "saddle 4": ["O 1.818 -2.338 0.380", "Si 0.532 -1.436 -0.176", "O 1.661 -0.471 -1.274", "O -0.260 -2.060 -1.486", "Si -0.956 -2.277 1.582", "O 0.173 1.449 0.111", "O -0.081 -0.061 0.627", "O 1.104 0.652 3.151", "O 2.885 1.477 -0.013", "O -1.575 1.400 -1.950", "O -0.629 2.676 2.423", "O -2.759 -1.071 -1.812", "O 0.614 0.616 -3.373", "H 2.633 -2.316 -0.147", "H 2.259 0.211 -0.840", "H -1.211 -1.796 -1.592", "H -2.382 -1.890 1.377", "H -0.609 -1.903 2.984", "H -0.933 -3.774 1.549", "H -0.211 1.917 0.901", "H 0.776 0.239 2.327", "H 1.257 -0.056 -2.115", "H 0.877 0.020 3.850", "H 3.309 1.218 0.820", "H 1.952 1.696 0.224", "H -2.031 2.243 -2.090", "H -0.999 1.522 -1.149", "H -0.077 2.025 2.916", "H -1.541 2.489 2.692", "H -2.460 -0.130 -1.835", "H -3.277 -1.153 -0.997", "H -0.255 0.934 -3.021", "H 0.396 -0.049 -4.044"]}, "run_times": ["search by a learned potential (OrbMol-v2) plus a model of solvation (33 atoms): 1,101 s on 32 vCPUs (AMD EPYC).", "convergence of saddles, with the descents to their ends, by B3LYP-D4 in C-PCM water, in PySCF, 5 runs (33 atoms): 742 to 1,198 s each on 16 vCPUs (AMD EPYC, Intel Xeon).", "relaxation of the lowest candidates by B3LYP-D4 in C-PCM water, in PySCF, 4 runs (33 atoms): 490 to 691 s each on 16 vCPUs (AMD EPYC, Intel Xeon).", "vibrations by B3LYP-D4 in C-PCM water, in PySCF, 8 runs (33 atoms): 815 to 1,160 s each on 32 vCPUs (AMD EPYC, Intel Xeon).", "search by a learned potential (OrbMol-v2) plus a model of solvation, 3 runs (11 to 22 atoms): 36 to 848 s each on 16 vCPUs (AMD EPYC).", "relaxation of the lowest candidates by B3LYP-D4 in C-PCM water, in PySCF, 4 runs (3 to 12 atoms): 17 to 195 s each on 4 vCPUs (AMD EPYC).", "vibrations by B3LYP-D4 in C-PCM water, in PySCF, 4 runs (3 to 12 atoms): 7 to 177 s each on 4 vCPUs (AMD EPYC).", "relaxation of the lowest candidates by B3LYP-D4 in C-PCM water, in PySCF (22 atoms): 221 s on 8 vCPUs (AMD EPYC).", "vibrations by B3LYP-D4 in C-PCM water, in PySCF (22 atoms): 332 s on 16 vCPUs (AMD EPYC).", "search by a learned potential (OrbMol-v2) plus a model of solvation, 2 runs (3 to 4 atoms): 10 to 60 s each on 4 vCPUs (AMD EPYC).", "def2-TZVPD single points in PySCF, in four functionals in SMD water, and in ωB97M-V also in C-PCM and a vacuum, 8 runs (33 atoms): 782 to 1,022 s each on 8 vCPUs (AMD EPYC, Intel Xeon).", "def2-TZVPD single points in PySCF, in four functionals in SMD water, and in ωB97M-V also in C-PCM and a vacuum, 5 runs (3 to 22 atoms): 18 to 386 s each on 4 vCPUs (AMD EPYC, Intel Xeon)."]}